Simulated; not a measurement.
{"formula": "AgAlP2S6", "space_group": "Fdd2", "property": "point defect", "of": {"defect": "N on S's site", "site": ["S", "16b", 0.0205, 0.2442, 0.5043]}, "method": {"name": "DD-RSH-CAM supercell at one k-point, with the atoms held where r²SCAN left them after a search in PBEsol, and corrected for its size", "program": "VASP 6.6.1, with our DFT code for the band gap and the permittivities, and pydefect 0.10.1 for the correction", "known_error": "Four deep acceptors' levels were 0.4 to 1.2 eV deeper than measured."}, "notes": ["Charges from +1 to −1 were calculated, in a supercell of 60 atoms whose images lie 10.8 Å apart. There, at one mean-value k-point, away from Γ, VASP relaxed twelve defect structures with PBEsol, and then, with r²SCAN, the best at each charge that the defect held. A relaxation stops, often at its first step in the second functional, once it is predicted to gain under 4 meV more in the first or 8 meV in the second, and that gain is counted. One that runs out of steps may have up to 50 meV left. The size correction (after Kumagai and Oba) uses a static permittivity of 7.4 to 12.9 by axis. Of three sites it is on the one that is lowest at a charge of −1, by 0.04 and 0.11 eV in PBEsol. Its other charges were started only there, and on another site its levels may differ.", "Only the nearest neighbours are listed, so longer bonds may be left out.", "The remaining notes are on the crystal's structure and ground state.", "r²SCAN puts Cu's and Ag's filled d levels too high, so such a compound's gap is typically 0.6 to 1.1 eV too narrow, and can close."], "caution": "Some of these results are doubtful; see the notes after them.", "values": {"host_band_gap_eV": 3.9, "stable_charges": [1, -1], "transition_levels": [{"charges": "+1/-1", "above_valence_band_eV": 0.91, "below_conduction_band_eV": 2.99}]}, "structure": {"cell": {"a": 7.941, "b": 10.835, "c": 20.786}, "sites": [["Ag", "8a", 0, 0, 0], ["Al", "8a", 0, 0, 0.3304], ["P", "16b", 0.1132, 0.4408, 0.671], ["S", "16b", 0.0054, 0.2762, 0.8421], ["S", "16b", 0.0205, 0.2442, 0.5043], ["S", "16b", 0.0297, 0.265, 0.6643]], "relaxed_in": "r²SCAN", "starting_structure": "a guess, made by putting other elements into another crystal's structure, and relaxing or resizing it with learned potentials"}, "ground_state": {"method": "r²SCAN", "program": "our DFT code", "energy_above_hull_meV_per_atom": 0, "magnetic_order": "none"}, "notes_on_the_results": {"notes": ["VASP then ran DD-RSH-CAM on three of the defect's structures and on the perfect cell, with the atoms held. Those are the states that were stable in r²SCAN or might become so, and the hybrid hasn't tested any other charge. The valence-band top is the perfect cell's highest level, moved by r²SCAN's step from its k-point to the true top, and the gap of 3.9 eV is DD-RSH-CAM's by our DFT code. DD-RSH-CAM's share of exact exchange falls from 100% at short range to 20% at long range, which is the inverse of the crystal's electronic permittivity, and is half way between at 0.4 Å.", "As the Fermi level rises through the gap, the defect's charge goes from +1 to −1. (+1/−1) lies 0.91 eV above the valence-band top and 2.99 eV below the conduction-band bottom. It takes more than one electron at once (negative U), and there the charge 0 lies 0.17 eV higher.", "Counting from the valence-band top, the study from r²SCAN's energies, in HSE06's gap of 3.2 eV, has (+1/0) unsettled at 0.34 eV; (0/−1) at 0.76 eV. That puts (0/−1) 2.40 eV below HSE06's conduction-band bottom. That study's energy at a charge of 0 isn't plain r²SCAN's, whose self-interaction tends to spread a carrier. The trapped hole's energy is taken from its orbital, as calculated in the same structure without that carrier.", "At a charge of −1, it has 1 P at 1.58 Å and 1 Al at 1.86 Å, where S had 1 P at 2.05 Å and 1 Al at 2.41 Å, and lies 0.3 Å off the site, and one Ag atom has moved 1.4 Å off its site. At a charge of +1, it has 1 P at 1.53 Å and 1 Al at 1.90 Å, where S had 1 P at 2.05 Å and 1 Al at 2.41 Å, and lies 0.4 Å off the site, and one Ag atom has moved 1.2 Å off its site.", "At a charge of −1, DD-RSH-CAM leaves a force of 0.8 eV/Å, net of any in the perfect cell, on an atom, so that state might gain up to some tenths of an eV by relaxing. With self-interaction taken out, the study in r²SCAN traps a hole 0.76 eV from the valence-band top, at a charge of 0. Methods can differ by half an eV or more on such a carrier, even on one structure.", "The remaining notes are on the crystal's structure and ground state.", "Only estimates put some other structures of this formula higher, so one may still be lower. They rest on stored DFT results in our DFT code's r²SCAN+rVV10, shifted by a fit to the scale of our DFT code's r²SCAN. Only the shift depends on structures that a learned potential relaxed."]}, "run_times": {"this_property": ["Our DFT code, r²SCAN DFPT permittivity and Born charges with their ground state (20 atoms, 32 k-points, further k-points of its own for the field's response): 85 s on 16 vCPUs (Intel Xeon).", "Our DFT code, RPA@r²SCAN dielectric matrix at one q-point with its ground state (20 atoms, 2 k-points, 1,865 empty bands, 150 eV screening cutoff): 2.3 min on 16 vCPUs (Intel Xeon).", "Our DFT code, DD-RSH-CAM single point (20 atoms, 32 k-points): 3.3 min on 16 vCPUs (Intel Xeon).", "Our DFT code, DD-RSH-CAM's screened stand-in single point with band energies (20 atoms, 32 k-points, bands at 1 k-point): 2.9 min on 16 vCPUs (Intel Xeon).", "Our DFT code, r²SCAN single point (20 atoms, 32 k-points): 20 s on 4 vCPUs (Intel Xeon).", "Our DFT code, HSE06 single point with band energies (20 atoms, 32 k-points, bands at 1 k-point): 3.0 min on 16 vCPUs (Intel Xeon).", "Our DFT code, r²SCAN single point with band energies (20 atoms, 63 k-points, bands at 4 k-points): 21 s on 4 vCPUs (Intel Xeon).", "Our DFT code, r²SCAN DFPT Γ-point phonons, permittivity and Born charges with their ground state (20 atoms, 32 k-points, further k-points of its own for the field's response): 69 s on 16 vCPUs (Intel Xeon).", "pydefect, finite-size charge corrections, 30 runs: 2 to 5 s each on 4 vCPUs (AMD EPYC), summing to 82 s.", "Its runs, timed or not, include those on the perfect crystal, and the semilocal search for the defect's structures."]}}